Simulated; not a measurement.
{"formula": "V4AuGaN2", "space_group": "P-6m2", "property": "orbital make-up of the electronic states", "method": {"name": "r²SCAN, with Löwdin's projections of the states", "program": "our DFT code", "known_error": "In our tests on 61 crystals, our DFT code and VASP agreed within 0.05 eV on a centre and 1 point on a share nine times in ten, but another choice of orbitals often changes a share by 10 to 60% of itself, and typically moves a centre by 0.1 eV, or by 0.3 for an early metal's d and 0.7 for a metal's p."}, "notes": ["Our DFT code projects the states on free atoms' orbitals, made orthogonal by Löwdin's method, and our own script averages over energy, so counts and shares are approximate.", "A shell's centre is the mean energy of the middle 80% of its filled states, over all its element's atoms, and its marks are the means around their 10% and 90% points. Its count includes its share of the bonds, so a formally empty shell has one too.", "What a shell has below the lowest energy that is counted, as in the 2s bands of N, O and F, is left out, so its count can be short.", "Energies are from the Fermi level, and states are counted down to −12 eV, or −17 for Ga 4s. A shell may have gaps between its marks, so its centre is a mean and needn't be a level. Weight in a distant band can pull a mark far out, and the centre too.", "Densities of states are of both spins, and are converged to about 5%, except beside narrow peaks and in dips. Those at the Fermi level are averaged over about 0.1 eV, so beside a steep edge they take in its tail.", "The rest of the states lies in shells that aren't named, such as most elements' outer s, or in no orbital, as between the atoms. Most metals' empty p shells aren't projected on, so their neighbours' counts and shares take in part of that weight.", "These states are calculated without spin–orbit coupling, which would split Au 5d.", "The remaining notes are on the crystal's structure and ground state.", "r²SCAN can give a metal moments that are too large, or that the real one lacks, and can choose the wrong order."], "values": {"filled_shells": {"V 3d": {"electrons_per_atom": 3.7, "centre_eV": -2.6, "lower_mark_eV": -6.7, "upper_mark_eV": -0.4}, "Au 5d": {"electrons_per_atom": 9.6, "centre_eV": -4.9, "lower_mark_eV": -6.4, "upper_mark_eV": -2.9}, "Ga 4s": {"electrons_per_atom": 1.2, "centre_eV": -6.72, "lower_mark_eV": -9.9, "upper_mark_eV": -3.3}, "Ga 4p": {"electrons_per_atom": 2.3, "centre_eV": -3.54, "lower_mark_eV": -8.1, "upper_mark_eV": -1.4}, "N 2p": {"electrons_per_atom": 4.1, "centre_eV": -6.55, "lower_mark_eV": -7.8, "upper_mark_eV": -5.2}}, "states_at_the_fermi_level_per_eV_per_atom": 0.5, "mean_states_per_eV_per_atom_in_ranges_from_the_fermi_level": {"−1.5 to 0 eV": 0.61, "−0.3 to 0 eV": 0.53, "0 to 0.3 eV": 0.64, "0 to 1.5 eV": 0.88}, "shares_at_the_fermi_level_percent": {"V 3d": 82, "N 2p": 5, "Ga 4p": 4, "Au 5d": 3, "Ga 4s": 1, "the rest": 5}, "states_at_the_fermi_level_per_eV_per_atom_of_its_element": {"V 3d": 0.83, "Au 5d": 0.12, "Ga 4s": 0.053, "Ga 4p": 0.16, "N 2p": 0.097}}, "structure": {"cell": {"a": 2.946, "c": 12.829}, "sites": [["V", "2g", 0, 0, 0.3363], ["V", "2h", "1/3", "2/3", 0.1741], ["Au", "1a", 0, 0, 0], ["Ga", "1d", "1/3", "2/3", 0.5], ["N", "2i", "2/3", "1/3", 0.2539]], "relaxed_in": "r²SCAN", "starting_structure": "a calculated one from the Open Quantum Materials Database"}, "ground_state": {"method": "r²SCAN", "program": "our DFT code", "energy_above_hull_meV_per_atom": 74, "magnetic_order": "ferrimagnetic", "kind_of_order_is_decided_in_this_method": false}, "notes_on_the_results": {"notes": ["Within 1.5 eV of the Fermi level the density of states, per eV and atom and averaged over about 0.1 eV, is highest (1.34) at the upper end of that range. Within 1.5 eV of the Fermi level it is lowest (0.50) at −0.10 eV."]}, "run_times": {"this_property": ["Our DFT code, r²SCAN single point with density of states (8 atoms, 588 k-points, 3,380-point k-mesh for the density of states, spin-polarised): 39 s on 16 vCPUs (Intel Xeon)."]}}